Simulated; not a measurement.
{"formula": "HoCu2Ge2", "space_group": "I4/mmm", "property": "optical response and colour of a metal", "method": {"name": "r²SCAN", "program": "our DFT code", "known_error": "In our tests on 21 metals, its reflectance near 633 nm missed the measured one by 4 percentage points in the median, but by 19 to 28 in copper, TiN and AuAl₂, and in an earlier test by 38 in VN."}, "notes": ["The spectrum is that of independent particles, without local fields or spin–orbit coupling. The free electrons' damping isn't calculated, but taken as 0.1 eV. The transitions between bands are smeared by 0.1 eV, and their lifetimes, which would smooth peaks and dips, are left out.", "A reflectance is a flat surface's at normal incidence, and the colour is that of its mirror reflection in daylight. They and ε are means over polarisations. The film is free-standing and has that mean ε, and the sunlight is AM1.5G. The sphere is far smaller than the wavelength, and a value for a range is a mean over photon energy. The dip is the lowest clear local minimum from 390 to 750 nm, and its place is only rough.", "r²SCAN puts the filled d bands of Cu too high, so any transitions from them begin too low, in a true metal by some tenths of an eV. The 4f electrons of Ho are held in the core, so every transition from or to them is missing.", "The lowest plasmon is taken as the first energy at which ε₁ rises through zero with an ε₂ under 2, or under 5 if that zero is sharp. The strongest peak of energy loss can lie far higher. Over 8 eV ε₁ often grazes zero, so the plasmon can be many eV wide, and another zero could have counted. Its energy hasn't been tested against measurement.", "The remaining notes are on the crystal's structure and ground state.", "Ho is calculated as trivalent, with its 4f electrons held in the core, so their moment and levels are left out. Its PAW file is pslibrary's, regenerated with an added f projector that was set by agreement with VASP."], "values": {"unscreened_plasma_energy_of_free_electrons_eV": 4.78, "least_unscreened_plasma_energy_over_polarisations_eV": 4.44, "polarisation_of_plasmon_and_onset": "none, as they are those of the mean ε", "lowest_plasmon_eV": 16.35, "interband_onset_eV": null, "reflectance_percent": {"450 nm": 48, "550 nm": 47, "633 nm": 51, "650 nm": 53}, "permittivity_at_633_nm": {"ε1": -1.8, "ε2": 16}, "dip_in_reflectance": {"wavelength_nm": 510, "reflectance_percent": 44}, "interband_ε2": {"0.5 eV": 25, "0.75 eV": 26, "1 eV": 29, "1.25 eV": 27, "1.5 eV": 28, "2 eV": 15, "3 eV": 13, "5 eV": 10}, "plasmonic_quality_−ε1/ε2_at_633_nm": 0.11, "colour_CIELAB": {"L*": 75, "a*": 4, "b*": 0, "C*": 4}, "sunlight_absorbed_by_an_opaque_piece_percent": 44, "daylight_through_a_10_nm_film_percent": 31, "width_of_hyperbolic_range_eV": 0.0, "absorption_of_a_small_sphere_in_water_um2_per_um3": {"400 to 700 nm": 16, "700 to 1350 nm": 5.4}, "mean_interband_ε2_from_800_to_2500_nm": 27}, "structure": {"cell": {"a": 4.007, "c": 10.257}, "sites": [["Ho", "2a", 0, 0, 0], ["Cu", "4d", 0, 0.5, 0.25], ["Ge", "4e", 0, 0, 0.3813]], "relaxed_in": "r²SCAN", "starting_structure": "a calculated one from the Materials Project"}, "ground_state": {"method": "r²SCAN", "program": "our DFT code", "energy_above_hull_meV_per_atom": 0, "magnetic_order_without_4f_moments": "none"}, "notes_on_the_results": {"notes": ["The free electrons' plasma energy is 4.78 eV (4.9 across c and 4.4 along c). The mean ε₁ first rises through zero at 0.92 eV, but with an ε₂ of 29 that is too damped to count as a plasmon. The lowest zero that is sharp, or has little loss, is the plasmon at 16.35 eV.", "Up to 8 eV, the mean ε₂ of the transitions between bands has a local peak of 29 at 1.1 eV. It is already over 1 at 0.3 eV, the lowest energy that is looked at, so no onset is given. A clear window, in which it stays under 1 just above the plasmon, is looked for only where the plasmon lies under 5 eV.", "At 633 nm, by axis, ε is 0.16 + 14i across c and −5.8 + 20i along c. Depending on the polarisation, it reflects 47% across c and 60% along c, a contrast of 13 points.", "The absorption of a small sphere of it in water has no strong, clear peak between 0.5 and 5 eV, but rises to 49 μm² per μm³ by 5 eV. The sphere's plasmon needs ε₁ near −3.5 and a small ε₂.", "From 1.95 eV to 4.16 eV, ε₁ is negative for one polarisation and positive for another, and that is the widest of several such stretches. But to count as hyperbolic it has to be larger in size than ε₂ in both, and no such range is 0.05 eV wide. Within that stretch it comes nearest at 2.30 eV, where ε is 2.6 + 12i across c and −3.2 + 15i along c."]}, "run_times": {"this_property": ["Our DFT code, r²SCAN single point with independent-particle optics (5 atoms, 864 k-points, 31 empty bands): 3.8 min on 4 vCPUs (AMD EPYC)."]}}